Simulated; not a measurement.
{"formula": "Ca3EuBi2O", "space_group": "I4mm", "property": "relaxed structure and formation energy", "method": {"name": "r²SCAN+rVV10", "program": "dft"}, "notes": ["The values with spin–orbit coupling rest on a further run, with no atom moved and the spins started along c. All the others leave it out. In our tests on four compounds of Pb, formation energies lay 0.12 eV per atom below measured enthalpies on average without the coupling, and 0.03 below with it.", "The hull is built from a list of measured and predicted phases of these elements, in the same method. Most of those were relaxed by a learned potential and then loosely by DFT, which in a few left the potential's cell as it was.", "Without spin–orbit coupling, which lowers free atoms of Tl, Pb, Bi and Po, the cohesive energy is too high.", "A label such as Ca1 counts that element's sites, in the structure's order.", "Our list of phases has no other structure of this formula, so none was compared.", "r²SCAN can make the volume of a compound of divalent Eu 5% too small.", "Its gap is called direct or indirect in the zone of the magnetic cell, which is twice as large as the crystal's primitive cell and folds its bands. r²SCAN puts europium's filled 4f states too high, so the real gap may be much wider than r²SCAN's.", "With spin–orbit coupling a gap in r²SCAN+rVV10 is usually too narrow, so it needn't be nearer the real one than the gap without.", "r²SCAN+rVV10 can choose the wrong magnetic order, or give one to a crystal that really has none."], "caution": "Some of these results are doubtful; see the notes after them.", "values": {"formation_energy_eV_per_atom": -1.761, "energy_above_hull_meV_per_atom": 1, "cohesive_energy_eV_per_atom": 4.19, "band_gap_eV": 0.14, "gap_is_direct": true, "least_direct_gap_eV": 0.14, "density_g_per_cm3": 6.25, "volume_Å3_per_atom": 26.78, "magnetic_order": "antiferromagnetic", "kind_of_order_is_decided_in_this_method": true, "net_moment_μB_per_formula_unit": 0.0, "formation_energy_with_spin_orbit_eV_per_atom": -1.74, "band_gap_with_spin_orbit_eV": 0.0, "dimensions_of_bonding": 3, "is_polar": true, "nearest_neighbours_Å": {"Ca–O": 2.37, "Eu–O": 2.91, "Eu–Bi": 3.25, "Ca–Bi": 3.29}, "neighbours": {"Ca1": "1 O at 2.54 Å and 5 Bi (1 at 3.35 and 4 at 3.37 Å)", "Ca2": "2 O at 2.37 Å (175° apart) and 4 Bi (2 at 3.29 and 2 at 3.33 Å)", "Eu": "1 O at 2.91 Å and 5 Bi (1 at 3.25 and 4 at 3.38 Å)", "Bi1": "1 Eu at 3.25 Å and 8 Ca (4 at 3.29 and 4 at 3.37 Å)", "Bi2": "5 Ca (4 at 3.33 and 1 at 3.35 Å) and 4 Eu at 3.38 Å", "O": "5 Ca (4 at 2.37 and 1 at 2.54 Å) and 1 Eu at 2.91 Å [OCa₅Eu octahedron]"}, "shortest_distances_of_other_pairs_Å": {"Ca–Ca": 3.35, "Ca–Eu": 3.67}, "lowest_mixture_of_other_formulas": [{"formula": "Ca4Bi2O", "space_group": "I4/mmm", "share_of_atoms": 0.5, "formation_energy_eV_per_atom": -1.757, "structure_is_from": "the Materials Project"}, {"formula": "Ca2Eu2Bi2O", "space_group": "I4/mmm", "share_of_atoms": 0.5, "formation_energy_eV_per_atom": -1.768, "structure_is_from": "OQMD"}], "energy_above_that_mixture_meV_per_atom": 1}, "structure": {"cell": {"a": 4.743, "c": 16.67}, "sites": [["Ca", "2a", 0, 0, 0], ["Ca", "4b", 0, 0.5, 0.1584], ["Eu", "2a", 0, 0, 0.3264], ["Bi", "2a", 0, 0, 0.5216], ["Bi", "2a", 0, 0, 0.7989], ["O", "2a", 0, 0, 0.1521]], "relaxed_in": "r²SCAN+rVV10", "before_relaxation": {"source": "a calculated one from the Open Quantum Materials Database", "space_group": "I4mm", "cell": {"a": 4.75, "c": 16.806}, "sites": [["Ca", "2a", 0, 0, 0], ["Ca", "4b", 0, 0.5, 0.1704], ["Eu", "2a", 0, 0, 0.3291], ["Bi", "2a", 0, 0, 0.5307], ["Bi", "2a", 0, 0, 0.8091], ["O", "2a", 0, 0, 0.1797]]}}, "notes_on_the_results": {"notes": ["DFT reaches this structure both by itself and after a learned potential has taken the relaxation's first steps. No distortion of lower symmetry was looked for, except any that an order of spins or orbitals brings, so the crystal may be unstable against one.", "The crystal's relaxation moved far from the starting structure.", "The formation energy is relative to fcc Ca, distorted bcc Eu (antiferromagnetic in r²SCAN+rVV10), rhombohedral Bi and O₂ molecules.", "The relaxed crystal is itself among the listed phases, one from OQMD.", "With spin–orbit coupling it has no gap, as the valence and conduction bands touch."], "on_the_method": {"known_error": "On compounds with a large volume per atom in our tests, it missed measured formation enthalpies by 0.06 eV per atom and volumes by 1.7% on average. Its competing phases and elements may have used any of our builds. Put on one zero, their energies agreed within 0.13 meV per atom in nine of ten, but about one magnetic run in fifty ended in another state."}}, "run_times": {"relaxation_and_ground_state": ["The learned potential PET-OMat, first guess at the structure, which DFT may not use (7 atoms): 9 s on 4 vCPUs (AMD EPYC).", "r²SCAN+rVV10 single point, 4 runs (7 atoms, spin-polarised): from 18 s (75 k-points) to 31 s (288 k-points, light settings) on 4 vCPUs (Intel Xeon), summing to 95 s.", "r²SCAN+rVV10 single point, 6 runs (spin-polarised): from 14 s (14 atoms, 144 k-points, light settings) to 53 s (14 atoms, 288 k-points) on 16 vCPUs (Intel Xeon), summing to 2.3 min.", "r²SCAN+rVV10 relaxation (7 atoms, 243 k-points, spin-polarised, 6 steps): 17 s on 16 vCPUs (Intel Xeon).", "r²SCAN+rVV10 relaxation (7 atoms, 72 k-points, spin-polarised, 7 steps): 44 s on 4 vCPUs (Intel Xeon).", "r²SCAN+rVV10 single point with band energies, 3 runs (14 atoms, spin-polarised): from 18 s (36 k-points, bands at 10 k-points) to 1.9 min (288 k-points, bands at 86 k-points) on 16 vCPUs (Intel Xeon), summing to 2.8 min.", "r²SCAN+rVV10+SOC single point with band energies (14 atoms, 36 k-points, bands at 10 k-points): 54 s on 16 vCPUs (Intel Xeon).", "Together these used 1.8 vCPU-hours."]}}